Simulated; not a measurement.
{"formula": "NiTiO3", "space_group": "R-3", "property": "the optical frequencies, with the atoms that move in each", "method": {"name": "lattice dynamics at Γ, starting from the crystal as relaxed in HSE06", "program": "our DFT code", "run_in": "HSE06", "as_run": ["Our DFT code calculated the vibrations at Γ by perturbation theory in HSE06, for the relaxed crystal, in its magnetic order. The force constants come from a coarser k-mesh than usual, on which soft polar vibrations come out too soft."], "in_general": "The harmonic frequencies at the zone centre of the primitive cell are calculated in the ground state's own method and magnetic order, for a metal or an insulator. They leave out the longitudinal shift, anharmonicity and the rest of the zone, so they can't show that a crystal is stable. Against 15 or more crystals' measurements, r²SCAN's and HSE06's highest frequency was typically 2 or 3% off, more if soft. Our DFT code gives the force constants, or VASP the forces on displaced atoms, from which our own scripts take them. The scripts impose the crystal's symmetry and the acoustic sum rule, and find the modes."}, "notes": ["Our DFT code calculated the vibrations at Γ by perturbation theory in HSE06, for the relaxed crystal, in its magnetic order. The force constants come from a coarser k-mesh than usual, on which soft polar vibrations come out too soft."], "structure": {"cell": {"a": 5.022, "c": 13.788}, "sites": [["Ni", "6c", 0, 0, 0.15], ["Ti", "6c", 0, 0, 0.3561], ["O", "18f", 0.0174, 0.7021, 0.2537]], "relaxed_in": "HSE06", "starting_structure": "a measured one from the Crystallography Open Database"}, "values": {"lowest_optical_vibration_at_Γ_in_cm⁻¹": 192, "highest_vibration_at_Γ_without_the_longitudinal_shift_in_cm⁻¹": 724}, "notes_on_the_results": {"notes": ["Optical vibrations at Γ in cm⁻¹, each with the element that has the largest share of its kinetic energy: 192 (81% Ni), 229 (×2, 92% Ni), 235 (×2, 49% Ni), 248 (81% Ti), 279 (55% Ni), 294 (×2, 97% O), 306 (×2, 80% O), 343 (×2, 51% Ti), 381 (62% O), 395 (99% O), 432 (×2, 94% O), 470 (×2, 70% O), 478 (99% O), 498 (70% O), 540 (×2, 88% O), 615 (×2, 86% O), 704 (96% O), 724 (99% O). In a polar crystal these are the transverse frequencies.", "Each element's frequency in cm⁻¹, if one of its atoms moved in every primitive cell, all in step, with the other atoms held, as a root mean square over sites and directions: Ni 223, Ti 346 and O 467. The root mean square of all the frequencies at Γ, with the three acoustic ones as zero, is 406 cm⁻¹."]}, "run_times": {"this_calculation": ["Our DFT code, HSE06 DFPT Γ-point phonons with their ground state (20 atoms, 25 k-points, spin-polarised): 45 min on 32 vCPUs (Intel Xeon)."]}}